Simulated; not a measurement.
{"formula": "AuZn", "space_group": "I4_1/amd", "property": "Bader charges", "method": {"name": "r²SCAN, with Bader's analysis of the density", "program": "our DFT code", "known_error": "In our tests on over 100 crystals, our DFT code's and VASP's mean charges of an element differed by 0.01 e in the median, and by about 0.3 e at most, in perchlorates, where our DFT code's match a calculation with all the electrons."}, "notes": ["A Bader charge is not an oxidation state: in a salt it's usually smaller, and in an alloy it also counts how the atoms share the space.", "Our own script averages the atoms' charges, and gives any maximum of the density on a bond between two like atoms of a non-metal or metalloid to those atoms.", "Electrons between the atoms, as in an electride, count as an atom's unless the density has a maximum there.", "The values leave out spin–orbit coupling."], "values": {"mean_charges_e": {"Au": -0.56, "Zn": 0.56}, "mean_basin_volumes_Å3": {"Au": 19.5, "Zn": 11.8}}, "structure": {"origin_choice": 2, "cell": {"a": 3.824, "c": 8.561}, "sites": [["Au", "4a", 0, 0.75, 0.125], ["Zn", "4b", 0, 0.25, 0.375]], "relaxed_in": "r²SCAN", "starting_structure": "a calculated one from the Alexandria database"}, "ground_state": {"method": "r²SCAN", "program": "our DFT code", "energy_above_hull_meV_per_atom": 12, "magnetic_order": "none"}, "notes_on_the_results": {"notes": ["The remaining notes are on the crystal's structure and ground state.", "The crystal lies 12 meV per atom above another structure of this formula, one built by analogy with a form of AuBe, in space group P2_13."]}, "run_times": {"this_property": ["Our DFT code, r²SCAN single point with Bader charges (4 atoms, 3,456 k-points): 23 s on 4 vCPUs (Intel Xeon)."]}}